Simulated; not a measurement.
{"formula": "La2Pd3GaSn4", "space_group": "P-4m2", "property": "electric field gradients and quadrupole couplings", "method": {"name": "r²SCAN", "program": "our DFT code", "known_error": "In our tests on 74 crystals, 83 quadrupole couplings of various elements lay typically 10% from the measured ones, and within 25% four times in five, though small ones can be far off."}, "notes": ["The gradients are for atoms at rest. Vzz is the tensor's principal value of largest size. A coupling is the size of eQVzz/h, for the isotope's tabulated quadrupole moment Q (Stone, IAEA, INDC(NDS)-0833, 2021). A site's number counts its element's sites in the structure's order.", "Spin–orbit coupling is left out, which can move the gradients at and beside Sn. In our tests it moved some heavy elements' by next to nothing, and Bi's in Bi₂Se₃ by over half."], "caution": "Some of these results are doubtful; see the notes after them.", "structure": {"cell": {"a": 4.542, "c": 11.123}, "sites": [["La", "2g", 0, 0.5, 0.2481], ["Pd", "1a", 0, 0, 0], ["Pd", "2g", 0, 0.5, 0.6299], ["Ga", "1b", 0.5, 0.5, 0], ["Sn", "1c", 0.5, 0.5, 0.5], ["Sn", "1d", 0, 0, 0.5], ["Sn", "2g", 0, 0.5, 0.8639]], "relaxed_in": "r²SCAN", "starting_structure": "a calculated one from the Alexandria database"}, "values": {"sites": {"La": {"Vzz_1e21_V_per_m2": 5.83, "asymmetry": 0.69, "isotope": "139La", "quadrupole_coupling_size_MHz": 29.1, "highest_NQR_line_MHz": 5.91}, "Pd1": {"Vzz_1e21_V_per_m2": -5.6, "asymmetry": 0.0, "isotope": "105Pd", "quadrupole_coupling_size_MHz": 89.4, "highest_NQR_line_MHz": 26.8}, "Pd2": {"Vzz_1e21_V_per_m2": -1.38, "asymmetry": 0.14, "isotope": "105Pd", "quadrupole_coupling_size_MHz": 22.1, "highest_NQR_line_MHz": 6.6}, "Ga": {"Vzz_1e21_V_per_m2": -5.21, "asymmetry": 0.0, "Vzz_axis": "along c", "isotope": "69Ga", "quadrupole_coupling_size_MHz": 21.6, "highest_NQR_line_MHz": 10.8}, "Sn1": {"Vzz_1e21_V_per_m2": -14.9, "asymmetry": 0.0}, "Sn2": {"Vzz_1e21_V_per_m2": -14.6, "asymmetry": 0.0}, "Sn3": {"Vzz_1e21_V_per_m2": 8.9, "asymmetry": 0.54}}}, "ground_state": {"method": "r²SCAN", "program": "our DFT code", "energy_above_hull_meV_per_atom": 26, "magnetic_order": "none"}, "notes_on_the_results": {"notes": ["By Löwdin's projections, Ga's p orbital along the axis of Vzz holds 0.81 electrons, and the two across it 0.72 each on average. These counts move charge from anions to cations, so they compare only between sites with like neighbours, and to about 0.03 electron. In our tests an imbalance of under 0.2 electron followed the gradient poorly.", "The gradient at Pd1 and Pd2 is what is left of large parts that cancel. In our repeats of gradients over 0.3 × 10²¹ V/m² that passed our other checks, our DFT code's and VASP's sizes differed by over a quarter at 3 of 36 sites of Pd and 12 of 55 of Pt.", "At La, Pd1, Pd2, Sn1, Sn2 and Sn3, a coarser mesh of k-points may change the gradient by up to a quarter, or by 0.04 × 10²¹ V/m² where it is small."]}, "run_times": {"this_property": ["Our DFT code, r²SCAN single point with electric field gradients (10 atoms, 1,620 k-points): 27 s on 16 vCPUs (AMD EPYC).", "Our DFT code, r²SCAN single point with electric field gradients (10 atoms, 784 k-points): 64 s on 4 vCPUs (AMD EPYC).", "Our DFT code, r²SCAN single point (10 atoms, 384 k-points): 56 s on 4 vCPUs (AMD EPYC).", "Together these used 15 vCPU-minutes."]}}